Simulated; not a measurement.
{"material": "amorphous As₁₇Ge₁₆Se₆₇", "family": "infrared chalcogenide glasses", "design": {"base": "Se", "second": "As", "second_percent": 17, "third": "Ge", "third_percent": 16, "fourth": null, "fourth_percent": 0}, "nominal_atomic_percent": {"As": 17.0, "Ge": 16.0, "Se": 67.0}, "method": "One cell of this glass, which learned potentials quenched from the melt and DFT then relaxed. One cell's values scatter about the glass's. The melts were cooled under a load, which was chosen to bring six trial glasses near their measured densities. So fast a quench leaves more disorder than a real glass has, and the composition may really crystallise or unmix. VASP then calculated the cells in r²SCAN+rVV10 at one k-point, without spin. A cell counts as relaxed if no force is over 0.15 eV/Å. A learned potential proposes how the ions follow a strain or a field, and directions in which it slides are pinned. That can leave one cell's modulus a fifth too high. The moduli are Voigt's averages, an upper bound. Neighbours are counted within 0.4 Å of the sum of their covalent radii but not across four-membered rings, and their means are over the atoms. The mean bond length averages each kind of bond's median. The formation energy is from the elements' crystals and molecules, whose runs had their own cutoff and k-meshes, with no correction. The electrons' responses are plain r²SCAN's. The spectrum is of independent electrons on a finer mesh, with the empty bands raised by HSE06's shift. Tauc's line is fitted where α is 100,000 to 400,000 per cm. The index is at 1550 nm, from that spectrum alone. The index leaves out the defects' absorption, below the Tauc gap or under 0.25 eV in r²SCAN. A nearly gapless cell's index can be a fifth from the others'.", "check_against_measurements": {"summary": "Against measurements on chalcogenide films and glasses, this method's mean error, and its root-mean-square error in a change, were: density 3% low and 4% (32 cases, and 1 with no value); Young's modulus 14% low and 20% (32 cases); index 7% high and 11% (18 cases); dielectric constant κ 4% high and 24% (8 cases, and 2 with no value); Tauc gap 22% low and 29% (27 cases). Over amorphous materials of all sorts, they were 1% high and 2% for 50 bond lengths, and 1% high and 13% for 53 coordination numbers. Between like materials the Tauc gap did no better than predicting no change. There were too few cases to judge dielectric constant κ. No formation energy or thermal conductivity was compared.", "properties": {"density": {"bar": "met", "least_change_taken_as_resolved": "10%"}, "Young's modulus": {"bar": "missed, with an error in a change of 20%, against a bar of 13% and 44% for predicting no change", "least_change_taken_as_resolved": "22%"}, "refractive index": {"bar": "missed, with an error in a change of 11%, against a bar of 3.5% and 22% for predicting no change", "least_change_taken_as_resolved": "13%"}, "mean bond length": {"bar": "missed, with an error in a change of 2.7% among films, against a bar of 2% and 22% for predicting no change", "least_change_taken_as_resolved": "4%"}, "mean coordination number": {"bar": "missed, with an error in a change of 13% (15% among films), against a bar of 10% and 69% for predicting no change", "least_change_taken_as_resolved": "17%"}}, "failed": {"Tauc gap, between like materials": "an error in a change of 29%, against a bar of 9% and 24% for predicting no change"}}, "atoms_in_the_cell": {"As": 18, "Ge": 16, "Se": 69}, "density_g_per_cm3": 4.245, "youngs_modulus_gpa": 14.169, "mean_coordination": 2.485, "mean_bond_length_angstrom": 2.399, "formation_energy_ev_per_atom": -0.118, "bulk_modulus_gpa": 11.187, "shear_modulus_gpa": 5.496, "failures": [], "structure_from_the_learned_potential": {"cubic_cell_side_angstrom": 14.626, "positions_angstrom": {"As": [[7.06, 8.007, 0.94], [2.257, 0.913, 2.505], [0.606, 3.932, 0.911], [12.249, 4.384, 13.935], [0.612, 10.71, 5.551], [8.779, 11.62, 0.361], [6.985, 2.253, 9.634], [14.314, 14.187, 0.652], [2.553, 13.478, 6.521], [5.24, 14.548, 4.697], [5.793, 11.151, 2.393], [3.436, 13.892, 11.248], [11.882, 8.036, 8.537], [6.761, 8.127, 10.065], [9.893, 8.271, 13.828], [7.004, 11.966, 10.377], [0.816, 10.158, 12.876], [3.591, 4.312, 2.808]], "Ge": [[6.034, 5.293, 8.035], [11.803, 4.931, 10.039], [3.609, 10.187, 11.345], [12.817, 14.296, 8.018], [11.741, 11.137, 9.669], [13.913, 10.53, 2.326], [14.559, 0.27, 11.33], [14.059, 7.367, 0.291], [3.055, 2.579, 10.782], [5.975, 6.337, 4.484], [4.093, 9.29, 5.028], [10.207, 3.257, 2.014], [9.412, 14.163, 9.08], [8.589, 1.263, 4.269], [10.881, 14.04, 2.295], [13.825, 4.251, 7.777]], "Se": [[9.387, 10.479, 12.983], [14.058, 5.752, 2.038], [10.151, 4.969, 0.401], [0.686, 9.147, 3.683], [13.608, 12.134, 8.482], [14.147, 0.868, 6.409], [5.742, 5.318, 2.359], [2.982, 11.193, 13.37], [7.78, 7.139, 13.403], [12.742, 13.731, 3.799], [7.297, 5.096, 6.028], [11.051, 4.06, 4.063], [10.229, 12.704, 10.758], [6.902, 1.207, 5.937], [4.646, 3.055, 12.524], [4.628, 13.012, 1.311], [12.455, 11.434, 4.03], [11.311, 1.405, 1.042], [3.847, 0.815, 9.432], [7.082, 10.191, 8.828], [10.535, 9.94, 8.011], [0.735, 2.756, 3.018], [1.794, 0.599, 0.129], [14.086, 5.562, 9.739], [11.351, 3.494, 11.888], [3.281, 0.994, 5.62], [13.258, 14.036, 13.118], [3.825, 6.918, 5.251], [11.096, 6.932, 6.456], [6.113, 10.132, 0.221], [1.512, 9.374, 10.652], [1.275, 13.164, 10.43], [0.726, 2.376, 7.763], [4.213, 3.83, 7.575], [11.554, 3.611, 8.063], [2.591, 9.921, 6.76], [10.381, 6.82, 10.029], [0.739, 11.993, 1.129], [2.723, 4.434, 9.276], [4.405, 12.067, 9.914], [7.69, 13.369, 13.664], [10.635, 14.021, 7.059], [6.482, 1.738, 11.959], [12.974, 6.464, 13.0], [3.733, 9.978, 2.783], [2.776, 4.981, 0.663], [1.524, 8.283, 14.321], [5.102, 7.422, 8.493], [0.956, 2.361, 11.869], [11.127, 12.444, 0.597], [8.899, 13.64, 3.546], [12.601, 9.694, 11.193], [9.287, 1.677, 10.086], [4.354, 2.071, 2.242], [7.27, 8.324, 4.047], [6.348, 9.799, 5.617], [7.41, 4.634, 9.843], [13.137, 7.255, 5.443], [12.589, 9.143, 0.915], [1.527, 12.682, 4.499], [9.323, 8.603, 1.53], [7.197, 13.504, 8.528], [4.822, 12.68, 6.214], [12.713, 0.966, 9.99], [7.959, 2.666, 2.489], [6.437, 14.405, 0.716], [5.437, 8.813, 11.943], [14.454, 5.252, 5.727], [10.706, 2.007, 5.156]]}}, "structure_relaxed_by_dft": {"cubic_cell_side_angstrom": 14.603, "positions_angstrom": {"As": [[7.019, 8.0, 0.954], [2.186, 0.882, 2.553], [0.497, 3.884, 0.977], [12.122, 4.382, 13.958], [0.61, 10.639, 5.554], [8.741, 11.58, 0.232], [7.109, 2.234, 9.677], [14.235, 14.192, 0.661], [2.573, 13.413, 6.559], [5.29, 14.551, 4.777], [5.821, 11.174, 2.408], [3.469, 13.93, 11.342], [11.787, 7.988, 8.377], [6.695, 8.044, 10.125], [9.827, 8.155, 13.745], [6.923, 11.875, 10.412], [0.727, 10.218, 12.885], [3.527, 4.276, 2.826]], "Ge": [[6.106, 5.231, 7.958], [11.819, 4.972, 10.037], [3.544, 10.179, 11.329], [12.856, 14.279, 8.017], [11.855, 11.09, 9.699], [13.883, 10.49, 2.324], [0.007, 0.366, 11.297], [14.007, 7.349, 0.296], [3.099, 2.708, 10.673], [5.93, 6.323, 4.376], [4.149, 9.291, 5.077], [10.068, 3.196, 1.993], [9.477, 14.028, 9.144], [8.598, 1.271, 4.394], [10.785, 13.967, 2.344], [13.824, 4.262, 7.751]], "Se": [[9.46, 10.388, 12.877], [13.938, 5.767, 2.068], [9.905, 4.827, 0.301], [0.708, 9.094, 3.647], [13.691, 12.123, 8.492], [14.136, 0.853, 6.36], [5.644, 5.297, 2.25], [2.954, 11.193, 13.373], [7.663, 7.091, 13.376], [12.697, 13.677, 3.801], [7.301, 5.119, 5.9], [11.074, 4.026, 3.957], [10.435, 12.693, 10.835], [6.937, 1.201, 6.095], [4.775, 3.633, 12.126], [4.704, 13.055, 1.303], [12.433, 11.378, 4.037], [11.066, 1.301, 0.984], [3.938, 0.855, 9.492], [6.919, 10.095, 8.854], [10.525, 9.99, 8.059], [0.716, 2.754, 3.112], [1.725, 0.661, 0.168], [14.104, 5.604, 9.702], [11.343, 3.504, 11.852], [3.252, 0.96, 5.606], [13.241, 14.169, 13.067], [3.8, 6.911, 5.191], [10.911, 6.984, 6.314], [6.074, 10.123, 0.232], [1.38, 9.509, 10.617], [1.337, 13.209, 10.449], [0.752, 2.382, 7.685], [4.32, 3.713, 7.526], [11.532, 3.691, 8.039], [2.611, 9.892, 6.793], [10.388, 6.852, 10.058], [0.698, 11.997, 1.132], [2.682, 4.436, 9.045], [4.419, 12.102, 9.948], [7.646, 13.351, 13.519], [10.659, 13.967, 7.09], [6.487, 2.065, 12.018], [12.863, 6.442, 13.017], [3.75, 10.034, 2.852], [2.675, 4.894, 0.68], [1.474, 8.263, 14.235], [5.074, 7.282, 8.531], [1.085, 2.411, 11.909], [11.083, 12.379, 0.63], [8.847, 13.609, 3.679], [12.738, 9.544, 11.13], [9.309, 1.487, 10.312], [4.311, 2.036, 2.276], [7.247, 8.296, 3.914], [6.45, 9.614, 5.675], [7.75, 4.568, 9.542], [13.03, 7.24, 5.418], [12.556, 9.141, 0.88], [1.499, 12.636, 4.534], [9.321, 8.599, 1.467], [7.269, 13.361, 8.533], [4.831, 12.624, 6.196], [12.767, 1.038, 9.942], [7.844, 2.673, 2.659], [6.595, 14.352, 0.742], [5.367, 8.792, 11.975], [14.304, 5.195, 5.636], [10.778, 1.996, 5.117]]}}, "run_times": ["melt and quench on a learned NEP in LAMMPS, and an anneal on PET-MAD-S 1.6, 6 runs (97 to 103 atoms): 1,242 to 1,431 s each on 4 vCPUs (AMD EPYC).", "r²SCAN+rVV10 relaxation in VASP, 6 runs (97 to 103 atoms): 493 to 4,896 s each on 16 vCPUs (AMD EPYC, Intel Xeon).", "r²SCAN response to a field in VASP, 4 runs (97 to 103 atoms): 1,890 to 2,757 s each on 16 vCPUs (AMD EPYC).", "r²SCAN+rVV10 force constants in VASP, 4 runs (97 to 103 atoms): 603 to 766 s each on 16 vCPUs (AMD EPYC, Intel Xeon).", "r²SCAN+rVV10 elastic constants in VASP, 6 runs (97 to 103 atoms): 705 to 1,180 s each on 16 vCPUs (AMD EPYC, Intel Xeon).", "HSE06 levels in VASP, 4 runs (97 to 103 atoms): 211 to 236 s each on 16 vCPUs (AMD EPYC, Intel Xeon).", "r²SCAN optical spectrum in VASP, 4 runs (97 to 103 atoms): 424 to 790 s each on 16 vCPUs (AMD EPYC, Intel Xeon)."]}